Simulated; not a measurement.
{"formula": "Hf3GeO8", "space_group": "P-43m", "property": "surface energy and band edges", "of": {"face": "(1 1 0)", "terminations": ["2 O, with 2 Hf at 0.34 Å beneath it as cut", "HfGeO4, with 2 O at 1.44 Å beneath it as cut"]}, "method": {"name": "r²SCAN on a slab, with HSE06 for the band edges that are marked so", "program": "dft", "known_error": "In our tests on ten faces, ionisation energies were on average 0.4 eV off in HSE06 and 0.8 in r²SCAN, and up to 1.1 and 1.7 too low (MgO), and seven faces' affinities 0.3 and 0.4 eV off on average, and up to 0.9 and 1.2; the surface energy is untested."}, "notes": ["The band edges are the crystal's own, and leave out the face's states in the gap, which either side may hold.", "The cut breaks 16.7 Hf–O (2.08 to 2.34 Å) and 2.8 Ge–O (1.78 Å) bonds per nm², besides 2.8 Ge–O (2.62 Å) contacts, for the two new faces together.", "The slab's two sides differ, so its energy and stress are their means, and any pair of numbers is in the order of the terminations.", "The slab is bare and stoichiometric. A learned potential (PET-OMat) chose its cut and starting positions, from which r²SCAN relaxed it, with its middle held. A reconstruction may have been missed.", "The values leave out spin–orbit coupling.", "The remaining notes are on the crystal's structure and ground state.", "The gap in r²SCAN is typically 20 to 30% too narrow, by our tests."], "caution": "Some of these results are doubtful; see the notes after them.", "values": {"mean_surface_energy_J_per_m2": 1.84, "ionisation_energy_eV": [7.09, 7.06], "electron_affinity_eV": [2.19, 2.16], "ionisation_energy_hse06_eV": [7.82, 7.8], "electron_affinity_hse06_eV": [1.71, 1.7], "filled_surface_states_above_valence_top_eV": 0.95, "empty_surface_states_below_conduction_bottom_eV": 0.41, "mean_tensile_surface_stress_averaged_over_directions_N_per_m": 0.6, "outer_atoms_move_out_from_slab_middle_A": [{"O": {"least": -0.02, "greatest": 0.37}}, {"Hf": -0.24, "Ge": -0.48, "O": -0.01}]}, "structure": {"cell": {"a": 5.036}, "sites": [["Hf", "3c", 0, 0.5, 0.5], ["Ge", "1a", 0, 0, 0], ["O", "4e", 0.2043, 0.2043, 0.2043], ["O", "4e", 0.6997, 0.6997, 0.6997]], "relaxed_in": "r²SCAN", "starting_structure": "a calculated one from the Alexandria database", "slab": {"atoms": 60, "thickness_A": 17.8, "surface_cell": {"a": 5.04, "b": 7.12, "gamma": 90.0}}}, "ground_state": {"method": "r²SCAN", "program": "dft", "energy_above_hull_meV_per_atom": 13, "magnetic_order": "none"}, "notes_on_the_results": {"notes": ["Relaxing forms new Ge–O bonds of 1.88 Å in place of severed ones.", "The face's states suggest that broken Ge–O bonds are left dangling, and a face that rebonds can have a far lower energy and other band edges.", "The surface stress isn't converged with thickness: a thinner slab gives 1.4 N/m."]}, "run_times": {"this_property": ["The learned potential PET-OMat, first guess at the structure, which DFT may not use (12 atoms): 9 s on 4 vCPUs (Intel Xeon).", "The learned potential PET-OMat, screening and relaxations of candidate slabs, 3 runs (at most 128 atoms): from 71 s (1 face) to 4.1 min (9 faces) on 16 vCPUs, summing to 7.2 min.", "r²SCAN single point, 4 runs (cell with vacuum): from 25 s (72 atoms, 9 k-points) to 32 s (60 atoms, 12 k-points) on 16 vCPUs (AMD EPYC), summing to 1.8 min.", "r²SCAN single point, 11 runs: from 8 s (12 atoms, 80 k-points) to 63 s (48 atoms, 16 k-points, cell with vacuum) on 4 vCPUs (AMD EPYC), summing to 5.8 min.", "r²SCAN relaxation in a fixed cell, 6 runs (cell with vacuum): from 23 s (48 atoms, 9 k-points, 7 steps) to 88 s (36 atoms, 12 k-points, 10 steps) on 16 vCPUs, summing to 4.7 min.", "r²SCAN single point with band energies, 3 runs (cell with vacuum): from 36 s (48 atoms, 16 k-points, bands at 24 k-points) to 66 s (60 atoms, 12 k-points, bands at 22 k-points) on 16 vCPUs, summing to 2.8 min.", "r²SCAN single point with band energies (12 atoms, 54 k-points, bands at 1 k-point): 6 s on 4 vCPUs (AMD EPYC).", "HSE06 single point with band energies (12 atoms, 54 k-points, bands at 1 k-point): 15 s on 16 vCPUs (AMD EPYC).", "HSE06 single point, 3 runs (cell with vacuum): from 3.8 min (36 atoms, 9 k-points) to 7.2 min (36 atoms, 6 k-points) on 16 vCPUs, summing to 15 min.", "Together these used 8.9 vCPU-hours.", "These runs were for 3 cuts of its faces together."]}}